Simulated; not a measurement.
{"formula": "ZnCoSi2O6", "space_group": "C2/c", "property": "magnetic ground state among collinear orders", "method": {"name": "r²SCAN+U (U = 2.3 eV on Co)", "program": "dft", "known_error": "On oxides and halides with a U in our tests, it told rightly whether a magnet has a net moment or is an antiferromagnet in 158 of 184, missed measured ordered moments by 0.3 μB on average, and gave an order to 10 of 11 that really have none. Its competing phases and elements may have used any of our builds. Put on one zero, their energies agreed within 0.13 meV per atom in nine of ten, but about one magnetic run in fifty ended in another state."}, "notes": ["The moments are spins alone, and a site's is that within a sphere whose radius is about 0.4 of its atom's shortest bond.", "A label such as O2 counts that element's sites, in the structure's order.", "In our tests on oxides, the gap in r²SCAN with a U missed measured ones by 0.5 eV on average, and was about as often too wide as too narrow."], "caution": "Some of these results are doubtful; see the notes after them.", "structure": {"cell": {"a": 9.753, "b": 9.132, "c": 5.304, "beta": 111.01}, "sites": [["Zn", "4e", 0, 0.2357, 0.25], ["Co", "4e", 0, 0.8981, 0.25], ["Si", "8f", 0.1961, 0.4154, 0.7298], ["O", "8f", 0.1201, 0.259, 0.6241], ["O", "8f", 0.1246, 0.084, 0.1514], ["O", "8f", 0.1427, 0.4732, 0.9709]], "relaxed_in": "r²SCAN+U (U = 2.3 eV on Co)", "starting_structure": "a calculated one from the Materials Project"}, "values": {"magnetic_order": "antiferromagnetic", "kind_of_order_is_decided_in_this_method": true, "net_moment_μB_per_formula_unit": 0.0, "site_moments_μB": {"Co": [2.62, -2.62], "O2": [0.05, -0.05]}, "list_of_orders": [{"order": "the ground state's order (spins opposed in none of the Co–Co pairs at 3.24 Å, all at 5.37 Å and all at 6.68 Å)", "energy_meV_per_magnetic_atom": -0.8}, {"order": "spins opposed in none of the Co–Co pairs at 3.24 Å, half at 5.37 Å and half at 6.68 Å", "energy_meV_per_magnetic_atom": -0.4}, {"order": "parallel spins", "energy_meV_per_magnetic_atom": 0}, {"order": "spins opposed in half of the Co–Co pairs at 3.24 Å, all at 5.37 Å and half at 6.68 Å", "energy_meV_per_magnetic_atom": 0.5}, {"order": "spins opposed in all of the Co–Co pairs at 3.24 Å, all at 5.37 Å and none at 6.68 Å", "energy_meV_per_magnetic_atom": 1.8}]}, "ground_state": {"method": "r²SCAN+U", "program": "dft", "energy_above_hull_meV_per_atom": 12}, "notes_on_the_results": {"notes": ["By their coarse meshes of k-points, the list's energies can be several meV off.", "Spins are parallel out to 5.30 Å, and opposed in all of the Co–Co pairs at 5.37 Å and in all at 6.68 Å. The spins form alternating (100) layers, 4.6 Å apart.", "This is the lowest state found from 11 collinear starts. The list's distances and energies, per Co, are from rougher runs with fewer k-points, on the structure relaxed from parallel spins. With the full k-points, and relaxed only where that promised a gain, this state lies 0.8 meV per Co below parallel spins. Relaxing this order promised next to no gain, so its structure is the one to which the parallel start relaxed. The list leaves out further states, from +0.7 up.", "The electrons with a U may settle in several states, and this is the lowest that a search found in this cell. The orbitals with a U have less symmetry than the starting structure, and the atoms were free to follow."]}}